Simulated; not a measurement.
{"material": "amorphous Al₇₂B₂₀Ti₈ oxide", "family": "silicate glasses and oxynitrides", "design": {"base": "Al", "second": "B", "second_percent": 20, "third": "Ti", "third_percent": 8, "fourth": null, "fourth_percent": 0, "nitrogen": 0}, "nominal_atomic_percent": {"Al": 28.35, "B": 7.87, "O": 60.63, "Ti": 3.15}, "method": "One cell of this glass, which learned potentials quenched from the melt and DFT then relaxed. One cell's values scatter about the glass's. Springs kept the hot anions from pairing. So fast a quench leaves more disorder than a real glass has, and the composition may really crystallise or unmix. VASP then calculated the cells in r²SCAN+rVV10 at one k-point, without spin. A cell counts as relaxed if no force is over 0.15 eV/Å. A learned potential proposes how the ions follow a strain or a field, and directions in which it slides are pinned. That can leave one cell's modulus a fifth too high. The moduli are Voigt's averages, an upper bound. Neighbours are counted within 1.32 times the cation's usual distance to its three nearest anions, and their means are over the cations. The mean bond length averages each kind of bond's median. The formation energy is from the elements' crystals and molecules, whose runs had their own cutoff and k-meshes, with no correction. The electrons' responses are plain r²SCAN's. The spectrum is of independent electrons on a finer mesh, with the empty bands raised by HSE06's shift. Tauc's line is fitted where α is 30,000 to 200,000 per cm, and no gap is given where it ends well below the cells' lowest transitions. The index is at 633 nm, from ε∞ in a finite field, with that spectrum's dispersion.", "check_against_measurements": {"summary": "Against measurements on dense films and bulk glasses of oxides and oxynitrides, this method's mean error, and its root-mean-square error in a change, were: density 1% low and 5% (45 cases); Young's modulus 18% low and 21% (29 cases); index 1% high and 3% (34 cases); dielectric constant κ 3% low and 37% (76 cases); Tauc gap 13% low and 23% (31 cases, and 1 with no value). Over amorphous materials of all sorts, they were 1% high and 2% for 50 bond lengths, and 1% high and 13% for 53 coordination numbers. No formation energy or thermal conductivity was compared.", "properties": {"density": {"bar": "met", "least_change_taken_as_resolved": "12%"}, "Young's modulus": {"bar": "missed, with an error in a change of 21% (23% among films), against a bar of 11% and 64% for predicting no change", "least_change_taken_as_resolved": "26%"}, "refractive index": {"bar": "missed, with an error in a change of 4.1% among films, against a bar of 3.5% and 19% for predicting no change", "least_change_taken_as_resolved": "7%"}, "dielectric constant κ": {"bar": "missed, with an error in a change of 37% (45% among films), against a bar of 15% and 90% for predicting no change", "least_change_taken_as_resolved": "45%"}, "Tauc gap": {"bar": "missed, with an error in a change of 23%, against a bar of 9% and 39% for predicting no change", "least_change_taken_as_resolved": "26%"}, "mean bond length": {"bar": "missed, with an error in a change of 2.7% among films, against a bar of 2% and 22% for predicting no change", "least_change_taken_as_resolved": "4%"}, "mean coordination number": {"bar": "missed, with an error in a change of 13% (15% among films), against a bar of 10% and 69% for predicting no change", "least_change_taken_as_resolved": "17%"}}}, "atoms_in_the_cell": {"Al": 29, "B": 7, "O": 62, "Ti": 4}, "density_g_per_cm3": 3.02, "youngs_modulus_gpa": 139.238, "mean_coordination": 4.45, "mean_bond_length_angstrom": 1.776, "formation_energy_ev_per_atom": -3.098, "bulk_modulus_gpa": 102.837, "shear_modulus_gpa": 54.632, "failures": [], "structure_from_the_learned_potential": {"cubic_cell_side_angstrom": 10.382, "positions_angstrom": {"Al": [[6.484, 3.319, 4.505], [9.724, 6.289, 6.469], [4.715, 6.568, 0.862], [0.012, 8.518, 0.61], [5.276, 3.706, 1.669], [6.06, 8.457, 3.14], [8.97, 5.643, 0.344], [9.703, 9.61, 6.832], [6.656, 0.524, 1.327], [2.605, 1.651, 1.58], [0.361, 3.074, 9.546], [0.351, 3.029, 3.347], [9.184, 8.258, 4.024], [4.241, 8.935, 5.217], [6.985, 10.127, 8.545], [7.196, 0.111, 5.356], [3.96, 0.775, 9.281], [4.115, 4.022, 8.494], [3.897, 6.59, 3.356], [3.698, 9.561, 1.891], [7.125, 4.372, 7.359], [1.32, 7.314, 5.099], [5.004, 8.302, 8.547], [4.28, 4.379, 5.44], [2.749, 9.17, 7.257], [7.255, 5.787, 3.052], [8.566, 1.961, 7.528], [1.598, 4.019, 6.311], [6.424, 2.334, 9.755]], "B": [[0.88, 9.023, 2.967], [9.577, 0.318, 9.481], [2.674, 8.05, 10.116], [6.1, 5.598, 9.581], [1.844, 5.103, 3.647], [8.26, 1.481, 3.221], [8.987, 3.86, 5.252]], "O": [[2.997, 4.747, 9.663], [5.678, 4.916, 8.383], [8.663, 9.465, 5.323], [7.913, 0.38, 2.518], [10.257, 4.623, 10.133], [2.044, 6.47, 3.699], [1.871, 9.415, 2.191], [1.044, 9.707, 7.107], [3.814, 0.785, 2.772], [1.107, 4.531, 2.625], [7.231, 0.74, 10.016], [2.432, 4.341, 4.609], [5.954, 9.483, 4.663], [5.657, 9.548, 1.752], [6.151, 4.285, 3.038], [9.911, 6.871, 4.852], [6.883, 8.357, 8.217], [8.884, 9.902, 8.54], [5.264, 9.999, 9.11], [7.175, 0.757, 7.053], [3.148, 8.278, 8.838], [8.205, 5.834, 7.234], [4.627, 2.785, 4.521], [3.66, 8.075, 0.74], [1.02, 3.06, 7.885], [5.373, 6.896, 9.638], [4.111, 8.373, 3.462], [7.48, 3.041, 8.579], [6.149, 2.268, 1.142], [1.491, 2.65, 0.458], [8.487, 5.474, 1.925], [8.048, 4.466, 4.482], [5.594, 4.905, 0.394], [3.593, 3.198, 1.549], [5.678, 6.812, 2.338], [4.635, 5.92, 4.739], [1.416, 7.737, 10.374], [9.233, 2.314, 2.893], [5.995, 3.986, 6.072], [9.65, 1.675, 9.137], [3.39, 0.104, 5.337], [2.84, 0.587, 7.986], [4.617, 8.845, 6.941], [0.968, 5.695, 6.508], [2.692, 8.002, 5.879], [9.214, 7.408, 10.226], [4.739, 2.413, 9.115], [7.534, 5.767, 9.605], [3.459, 5.69, 1.807], [10.048, 8.54, 2.366], [9.819, 1.068, 6.625], [10.206, 10.181, 0.127], [10.314, 3.689, 4.971], [8.55, 3.422, 6.495], [9.632, 7.823, 7.365], [1.921, 2.187, 5.721], [1.65, 1.889, 3.105], [3.347, 4.132, 6.941], [3.266, 0.429, 0.45], [7.41, 1.705, 4.394], [7.598, 7.564, 3.572], [0.735, 8.922, 4.32]], "Ti": [[8.301, 7.311, 8.563], [3.234, 1.542, 4.332], [2.297, 4.415, 0.864], [1.293, 1.3, 7.098]]}}, "structure_relaxed_by_dft": {"cubic_cell_side_angstrom": 10.392, "positions_angstrom": {"Al": [[6.489, 3.323, 4.511], [9.732, 6.286, 6.472], [4.722, 6.579, 0.867], [0.003, 8.528, 0.618], [5.294, 3.702, 1.666], [6.068, 8.465, 3.145], [8.964, 5.643, 0.34], [9.713, 9.616, 6.833], [6.669, 0.517, 1.32], [2.607, 1.649, 1.585], [0.365, 3.077, 9.55], [0.353, 3.033, 3.341], [9.192, 8.268, 4.029], [4.246, 8.946, 5.225], [6.993, 10.132, 8.545], [7.202, 0.115, 5.356], [3.962, 0.776, 9.291], [4.121, 4.023, 8.503], [3.908, 6.603, 3.367], [3.707, 9.571, 1.902], [7.133, 4.374, 7.369], [1.321, 7.311, 5.11], [5.009, 8.314, 8.558], [4.291, 4.386, 5.451], [2.751, 9.174, 7.267], [7.267, 5.786, 3.074], [8.58, 1.965, 7.523], [1.61, 4.02, 6.317], [6.438, 2.329, 9.758]], "B": [[0.887, 9.042, 2.981], [9.584, 0.32, 9.489], [2.672, 8.065, 10.134], [6.097, 5.606, 9.587], [1.854, 5.103, 3.65], [8.269, 1.49, 3.217], [8.995, 3.869, 5.247]], "O": [[3.005, 4.747, 9.674], [5.683, 4.911, 8.394], [8.668, 9.477, 5.326], [7.919, 0.382, 2.519], [10.227, 4.614, 10.119], [2.051, 6.473, 3.711], [1.882, 9.437, 2.207], [1.045, 9.713, 7.121], [3.818, 0.788, 2.781], [1.121, 4.53, 2.621], [7.247, 0.732, 10.02], [2.447, 4.335, 4.609], [5.962, 9.49, 4.667], [5.663, 9.556, 1.754], [6.157, 4.284, 3.041], [9.916, 6.881, 4.857], [6.891, 8.362, 8.241], [8.895, 9.906, 8.539], [5.271, 10.015, 9.116], [7.188, 0.754, 7.052], [3.149, 8.304, 8.856], [8.227, 5.826, 7.263], [4.638, 2.783, 4.536], [3.663, 8.085, 0.751], [1.025, 3.064, 7.886], [5.355, 6.902, 9.641], [4.114, 8.389, 3.471], [7.488, 3.035, 8.578], [6.156, 2.26, 1.134], [1.504, 2.662, 0.454], [8.473, 5.48, 1.919], [8.054, 4.493, 4.484], [5.591, 4.92, 0.405], [3.606, 3.197, 1.561], [5.672, 6.82, 2.354], [4.638, 5.93, 4.754], [1.412, 7.758, 0.001], [9.24, 2.329, 2.889], [6.008, 3.997, 6.076], [9.664, 1.679, 9.136], [3.392, 0.11, 5.348], [2.846, 0.587, 7.991], [4.622, 8.845, 6.949], [0.976, 5.702, 6.492], [2.689, 8.019, 5.881], [9.224, 7.41, 10.238], [4.744, 2.414, 9.128], [7.53, 5.789, 9.62], [3.456, 5.701, 1.812], [10.055, 8.553, 2.375], [9.837, 1.066, 6.629], [10.204, 10.188, 0.131], [10.324, 3.7, 4.961], [8.56, 3.424, 6.491], [9.629, 7.827, 7.356], [1.922, 2.197, 5.729], [1.652, 1.894, 3.107], [3.358, 4.131, 6.948], [3.271, 0.433, 0.452], [7.415, 1.711, 4.399], [7.603, 7.57, 3.58], [0.731, 8.927, 4.335]], "Ti": [[8.317, 7.322, 8.577], [3.235, 1.549, 4.342], [2.328, 4.414, 0.876], [1.297, 1.291, 7.101]]}}, "run_times": ["melt and quench on the learned potential PET-MAD-S 1.6 (with VASP's single points, to correct its pressure), 6 runs (99 to 102 atoms): 7,430 to 9,478 s each on 4 vCPUs (AMD EPYC).", "r²SCAN+rVV10 relaxation in VASP, 6 runs (99 to 102 atoms): 229 to 487 s each on 16 vCPUs (AMD EPYC, Intel Xeon).", "r²SCAN response to a field in VASP, 4 runs (99 atoms): 725 to 1,051 s each on 16 vCPUs (AMD EPYC, Intel Xeon).", "r²SCAN+rVV10 force constants in VASP, 4 runs (99 atoms): 498 to 594 s each on 16 vCPUs (AMD EPYC, Intel Xeon).", "r²SCAN+rVV10 elastic constants in VASP, 6 runs (99 to 102 atoms): 529 to 1,018 s each on 16 vCPUs (AMD EPYC, Intel Xeon).", "HSE06 levels in VASP, 4 runs (99 atoms): 90 to 149 s each on 16 vCPUs (AMD EPYC, Intel Xeon).", "r²SCAN optical spectrum in VASP, 4 runs (99 atoms): 384 to 457 s each on 16 vCPUs (AMD EPYC, Intel Xeon)."]}